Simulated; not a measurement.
{"formula": "Sr2Rh6As5", "space_group": "I4/mmm", "property": "optical response and colour of a metal", "method": {"name": "r²SCAN", "program": "dft", "known_error": "In our tests on 21 metals, its reflectance near 633 nm missed the measured one by 4 percentage points in the median, but by 19 to 28 in copper, TiN and AuAl₂, and in an earlier test by 38 in VN."}, "notes": ["The spectrum is that of independent particles, without local fields or spin–orbit coupling. The free electrons' damping isn't calculated, but taken as 0.1 eV. The transitions between bands are smeared by 0.1 eV, and their lifetimes, which would smooth peaks and dips, are left out.", "A reflectance is a flat surface's at normal incidence, and the colour is that of its mirror reflection in daylight. They and ε are means over polarisations. The film is free-standing and has that mean ε, and the sunlight is AM1.5G. The sphere is far smaller than the wavelength, and a value for a range is a mean over photon energy.", "The lowest plasmon is taken as the first energy at which ε₁ rises through zero with an ε₂ under 2, or under 5 if that zero is sharp. The strongest peak of energy loss can lie far higher. Over 8 eV ε₁ often grazes zero, so the plasmon can be many eV wide, and another zero could have counted. Its energy hasn't been tested against measurement."], "structure": {"cell": {"a": 4.038, "c": 30.123}, "sites": [["Sr", "4e", 0, 0, 0.1466], ["Rh", "4d", 0, 0.5, 0.25], ["Rh", "8g", 0, 0.5, 0.0486], ["As", "2a", 0, 0, 0], ["As", "4e", 0, 0, 0.2957], ["As", "4e", 0, 0, 0.4069]], "relaxed_in": "r²SCAN", "starting_structure": "a guess, made by putting other elements into another crystal's structure, and relaxing or resizing it with learned potentials"}, "values": {"unscreened_plasma_energy_of_free_electrons_eV": 3.39, "least_unscreened_plasma_energy_over_polarisations_eV": 2.66, "polarisation_of_plasmon_and_onset": "across c", "lowest_plasmon_eV": 16.23, "interband_onset_eV": null, "reflectance_percent": {"450 nm": 45, "550 nm": 49, "633 nm": 50, "650 nm": 50}, "permittivity_at_633_nm": {"ε1": 1.7, "ε2": 16}, "interband_ε2": {"0.5 eV": 51, "0.75 eV": 24, "1 eV": 23, "1.25 eV": 22, "1.5 eV": 25, "2 eV": 16, "3 eV": 11, "5 eV": 8.5}, "colour_CIELAB": {"L*": 76, "a*": 0, "b*": 5, "C*": 5}, "sunlight_absorbed_by_an_opaque_piece_percent": 47, "daylight_through_a_10_nm_film_percent": 29, "width_of_hyperbolic_range_eV": 0.0, "absorption_of_a_small_sphere_in_water_um2_per_um3": {"400 to 700 nm": 20, "700 to 1350 nm": 6.1}, "mean_interband_ε2_from_800_to_2500_nm": 27}, "ground_state": {"method": "r²SCAN", "program": "dft", "energy_above_hull_meV_per_atom": 1, "magnetic_order": "none"}, "notes_on_the_results": {"notes": ["The free electrons' plasma energy is 3.39 eV (3.7 across c and 2.7 along c). The plasmon is given for light polarised across c, where the crystal conducts best. That polarisation's ε₁ first rises through zero at 0.82 eV, but with an ε₂ of 27 that is too damped to count as a plasmon. The lowest zero that is sharp, or has little loss, is the plasmon at 16.23 eV.", "For light polarised across c, the ε₂ of the transitions between bands is already over 1 at 0.3 eV, the lowest energy that is looked at, so no onset is given. A clear window, in which it stays under 1 just above the plasmon, is looked for only where the plasmon lies under 5 eV.", "At 633 nm, by axis, ε is 4.7 + 18i across c and −4.4 + 13i along c. Depending on the polarisation, it reflects 48% across c and 54% along c, a contrast of 7 points by the unrounded values.", "The absorption of a small sphere of it in water has no strong, clear peak between 0.5 and 5 eV, but rises to 62 μm² per μm³ by 5 eV. The sphere's plasmon needs ε₁ near −3.5 and a small ε₂.", "From 5.68 eV to 7.67 eV, ε₁ is negative for one polarisation and positive for another, and that is the widest of several such stretches. But to count as hyperbolic it has to be larger in size than ε₂ in both, and no such range is 0.05 eV wide. Within that stretch it comes nearest at 7.10 eV, where ε is 0.77 + 3.9i across c and −0.91 + 4.8i along c."]}, "run_times": {"this_property": ["r²SCAN single point with independent-particle optics (13 atoms, 256 k-points, 128-point k-mesh for the optics, 213 bands, k·p interpolation between the k-points): 2.6 min on 4 vCPUs (AMD EPYC)."]}}